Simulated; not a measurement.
{"formula": "NH6AsO4", "space_group": "I-42d", "property": "the elastic constants, and the bulk, shear and Young's moduli", "method": {"name": "small strains, starting from the crystal as relaxed in PBEsol", "program": "our DFT code", "run_in": "PBEsol", "as_run": ["Our DFT code strained the relaxed crystal, in PBEsol."], "in_general": "The cell is strained slightly along each independent direction, its atoms are relaxed, and the elastic constants are read from the stresses, in the ground state's own method and magnetic order. The moduli are Hill's means for a dense polycrystal at 0 K. They say how a perfect crystal gives at first, and nothing of when it yields or breaks. Our DFT code, VASP or ABINIT gives the forces and stresses, and our own scripts fit the constants to them. Outside our DFT code they also relax the atoms, and they correct VASP's stress for its cutoff.", "caveats": ["In the real crystal, the H of each of the shortest hydrogen bonds lies in one of two places at random. Here it lies midway between them."]}, "notes": ["Our DFT code strained the relaxed crystal, in PBEsol."], "caution": "Some of these results are doubtful; see the notes after them.", "values": {"bulk_modulus_in_GPa": null, "shear_modulus_in_GPa": null, "Young's_modulus_in_GPa": null}, "structure": {"cell": {"a": 7.488, "c": 8.155}, "sites": [["N", "4a", 0, 0, 0], ["H", "8d", 0.341, 0.25, 0.125], ["H", "16e", 0.0198, 0.614, 0.3221], ["As", "4b", 0, 0, 0.5], ["O", "16e", 0.0892, 0.6664, 0.8662]], "relaxed_in": "PBEsol", "starting_structure": "a calculated one from the Materials Project"}, "notes_on_the_results": {"notes": ["Stiffness: a strain of about 1% moves atoms by up to 0.16 Å, too far for the stresses to be taken as linear in it, so there are no reliable elastic constants. The crystal is very soft along that motion, or unstable. Atoms of the site H1 move furthest, one of them roughly along b, under the strain ε₃ = +1%, ε₆ = −1.5% (x along a and y in the plane of a and b).", "A linear fit to the stresses all the same gives, in GPa, C₁₁ = 79.4, C₁₂ = 32.4, C₁₃ = 26.0, C₃₃ = 20.7, C₄₄ = 9.1, C₆₆ = −0.6 (atoms relaxed under strains of about 1%, x along a and y in the plane of a and b). By those the crystal would be mechanically unstable. These numbers may be far off, and don't count as results."]}, "run_times": {"this_calculation": ["Our DFT code, PBEsol relaxation in a fixed cell for the elastic constants, 4 runs (24 atoms, 5×5×5 k-mesh): from 59 s to 77 s (both of those: 17 steps) on 16 vCPUs (AMD EPYC), summing to 4.4 min."]}}